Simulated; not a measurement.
{"formula": "C18H18OSi", "space_group": "P2_1", "property": "electric field gradients and quadrupole couplings", "method": {"name": "r²SCAN+rVV10", "program": "dft", "known_error": "In our tests on 74 crystals, 83 quadrupole couplings of various elements lay typically 10% from the measured ones, and within 25% four times in five, though small ones can be far off."}, "notes": ["The gradients are for atoms at rest. Vzz is the tensor's principal value of largest size. A coupling is the size of eQVzz/h, for the isotope's tabulated quadrupole moment Q (Stone, IAEA, INDC(NDS)-0833, 2021). A site's number counts its element's sites in the structure's order.", "Our tests had no ²H. Where water or a CH₃, NH₃ or NH₄ group turns, a measured coupling is an average, and can be far smaller.", "The remaining notes are on the crystal's structure and ground state.", "In a crystal of molecules, the gap in r²SCAN+rVV10 was typically 35 to 45% narrower than by G₀W₀ in our tests."], "values": {"sites": {"H1": {"Vzz_1e21_V_per_m2": 2.66, "asymmetry": 0.08, "isotope": "2H", "quadrupole_coupling_size_MHz": 0.184, "highest_NQR_line_MHz": 0.142}, "H2": {"Vzz_1e21_V_per_m2": 2.88, "asymmetry": 0.06, "isotope": "2H", "quadrupole_coupling_size_MHz": 0.199, "highest_NQR_line_MHz": 0.152}, "H3": {"Vzz_1e21_V_per_m2": 2.84, "asymmetry": 0.02, "isotope": "2H", "quadrupole_coupling_size_MHz": 0.196, "highest_NQR_line_MHz": 0.148}, "H4": {"Vzz_1e21_V_per_m2": 2.92, "asymmetry": 0.09, "isotope": "2H", "quadrupole_coupling_size_MHz": 0.201, "highest_NQR_line_MHz": 0.156}, "H5": {"Vzz_1e21_V_per_m2": 2.71, "asymmetry": 0.08, "isotope": "2H", "quadrupole_coupling_size_MHz": 0.187, "highest_NQR_line_MHz": 0.144}, "H6": {"Vzz_1e21_V_per_m2": 2.89, "asymmetry": 0.07, "isotope": "2H", "quadrupole_coupling_size_MHz": 0.199, "highest_NQR_line_MHz": 0.153}, "H7": {"Vzz_1e21_V_per_m2": 2.85, "asymmetry": 0.03, "isotope": "2H", "quadrupole_coupling_size_MHz": 0.197, "highest_NQR_line_MHz": 0.149}, "H8": {"Vzz_1e21_V_per_m2": 2.77, "asymmetry": 0.08, "isotope": "2H", "quadrupole_coupling_size_MHz": 0.192, "highest_NQR_line_MHz": 0.148}, "H9": {"Vzz_1e21_V_per_m2": 2.86, "asymmetry": 0.06, "isotope": "2H", "quadrupole_coupling_size_MHz": 0.198, "highest_NQR_line_MHz": 0.152}, "H10": {"Vzz_1e21_V_per_m2": 2.89, "asymmetry": 0.05, "isotope": "2H", "quadrupole_coupling_size_MHz": 0.2, "highest_NQR_line_MHz": 0.152}, "H11": {"Vzz_1e21_V_per_m2": 2.83, "asymmetry": 0.03, "isotope": "2H", "quadrupole_coupling_size_MHz": 0.196, "highest_NQR_line_MHz": 0.148}, "H12": {"Vzz_1e21_V_per_m2": 2.85, "asymmetry": 0.06, "isotope": "2H", "quadrupole_coupling_size_MHz": 0.197, "highest_NQR_line_MHz": 0.15}, "H13": {"Vzz_1e21_V_per_m2": 2.85, "asymmetry": 0.06, "isotope": "2H", "quadrupole_coupling_size_MHz": 0.197, "highest_NQR_line_MHz": 0.15}, "H14": {"Vzz_1e21_V_per_m2": 2.83, "asymmetry": 0.06, "isotope": "2H", "quadrupole_coupling_size_MHz": 0.196, "highest_NQR_line_MHz": 0.15}, "H15": {"Vzz_1e21_V_per_m2": 2.85, "asymmetry": 0.07, "isotope": "2H", "quadrupole_coupling_size_MHz": 0.197, "highest_NQR_line_MHz": 0.151}, "H16": {"Vzz_1e21_V_per_m2": 1.37, "asymmetry": 0.02, "isotope": "2H", "quadrupole_coupling_size_MHz": 0.095, "highest_NQR_line_MHz": 0.072}, "H17": {"Vzz_1e21_V_per_m2": 2.87, "asymmetry": 0.08, "isotope": "2H", "quadrupole_coupling_size_MHz": 0.198, "highest_NQR_line_MHz": 0.153}, "H18": {"Vzz_1e21_V_per_m2": 2.85, "asymmetry": 0.06, "isotope": "2H", "quadrupole_coupling_size_MHz": 0.197, "highest_NQR_line_MHz": 0.151}, "Si": {"Vzz_1e21_V_per_m2": -1.19, "asymmetry": 0.54}, "C1": {"Vzz_1e21_V_per_m2": 3.24, "asymmetry": 0.06}, "C2": {"Vzz_1e21_V_per_m2": -3.6, "asymmetry": 0.09}, "C3": {"Vzz_1e21_V_per_m2": 1.94, "asymmetry": 0.25}, "C4": {"Vzz_1e21_V_per_m2": 2.5, "asymmetry": 0.12}, "C5": {"Vzz_1e21_V_per_m2": 4.44, "asymmetry": 0.12}, "C6": {"Vzz_1e21_V_per_m2": 2.47, "asymmetry": 0.5}, "C7": {"Vzz_1e21_V_per_m2": 3.14, "asymmetry": 0.17}, "C8": {"Vzz_1e21_V_per_m2": -0.79, "asymmetry": 0.22}, "C9": {"Vzz_1e21_V_per_m2": 3.16, "asymmetry": 0.16}, "C10": {"Vzz_1e21_V_per_m2": 3.13, "asymmetry": 0.15}, "C11": {"Vzz_1e21_V_per_m2": 3.08, "asymmetry": 0.43}, "C12": {"Vzz_1e21_V_per_m2": 2.99, "asymmetry": 0.18}, "C13": {"Vzz_1e21_V_per_m2": 3.11, "asymmetry": 0.27}, "C14": {"Vzz_1e21_V_per_m2": 3.01, "asymmetry": 0.16}, "C15": {"Vzz_1e21_V_per_m2": 2.94, "asymmetry": 0.27}, "C16": {"Vzz_1e21_V_per_m2": 2.85, "asymmetry": 0.09}, "C17": {"Vzz_1e21_V_per_m2": 2.94, "asymmetry": 0.09}, "C18": {"Vzz_1e21_V_per_m2": 2.79, "asymmetry": 0.27}, "O": {"Vzz_1e21_V_per_m2": 17.1, "asymmetry": 0.7, "Vzz_axis": "at 32° to its shortest bond (to C)", "isotope": "17O", "quadrupole_coupling_size_MHz": 10.6, "highest_NQR_line_MHz": 2.95}}}, "structure": {"cell": {"a": 7.77, "b": 8.426, "c": 11.472, "beta": 108.79}, "sites": [["H", "2a", 0.0375, 0, 0.2307], ["H", "2a", 0.0634, 0.2048, 0.7243], ["H", "2a", 0.0351, 0.9155, 0.4437], ["H", "2a", 0.0989, 0.201, 0.1166], ["H", "2a", 0.1393, 0.5432, 0.9091], ["H", "2a", 0.1626, 0.7047, 0.1651], ["H", "2a", 0.1261, 0.7321, 0.509], ["H", "2a", 0.1921, 0.4453, 0.7872], ["H", "2a", 0.2074, 0.1564, 0.4282], ["H", "2a", 0.2468, 0.4493, 0.0898], ["H", "2a", 0.2506, 0.8517, 0.4376], ["H", "2a", 0.2818, 0.432, 0.3924], ["H", "2a", 0.2961, 0.0317, 0.0006], ["H", "2a", 0.3866, 0.7587, 0.9609], ["H", "2a", 0.3942, 0.1366, 0.214], ["H", "2a", 0.4386, 0.8655, 0.7167], ["H", "2a", 0.4479, 0.0871, 0.8674], ["H", "2a", 0.451, 0.602, 0.5672], ["Si", "2a", 0.2703, 0.9524, 0.6457], ["C", "2a", 0.0281, 0.094, 0.759], ["C", "2a", 0.0605, 0.8122, 0.7826], ["C", "2a", 0.0642, 0.3104, 0.153], ["C", "2a", 0.0992, 0.5948, 0.1789], ["C", "2a", 0.1057, 0.5338, 0.8093], ["C", "2a", 0.1093, 0.9542, 0.7374], ["C", "2a", 0.1451, 0.4521, 0.136], ["C", "2a", 0.1612, 0.8542, 0.4942], ["C", "2a", 0.2825, 0.2278, 0.507], ["C", "2a", 0.3243, 0.3857, 0.4855], ["C", "2a", 0.3327, 0.1629, 0.6239], ["C", "2a", 0.3747, 0.9584, 0.077], ["C", "2a", 0.4183, 0.4802, 0.5824], ["C", "2a", 0.4237, 0.8029, 0.0546], ["C", "2a", 0.4263, 1.0159, 0.1953], ["C", "2a", 0.4304, 0.2608, 0.7255], ["C", "2a", 0.4749, 0.4205, 0.704], ["C", "2a", 0.4826, 0.207, 0.8489], ["O", "2a", 0.1424, 0.679, 0.7586]], "relaxed_in": "r²SCAN+rVV10", "starting_structure": "a measured one from the Crystallography Open Database"}, "ground_state": {"method": "r²SCAN+rVV10", "program": "dft", "energy_above_hull_meV_per_atom": 211, "magnetic_order": "none"}, "notes_on_the_results": {"notes": ["By Löwdin's projections, O's p orbital along the axis of Vzz holds 1.25 electrons, and the two across it 1.73 each on average. These counts move charge from anions to cations, so they compare only between sites with like neighbours, and to about 0.03 electron. In our tests such counts followed large changes of a gradient, but not always those of about 10%."]}, "run_times": {"this_property": ["r²SCAN+rVV10 single point with electric field gradients (76 atoms, 60 k-points): 53 s on 16 vCPUs (Intel Xeon).", "r²SCAN+rVV10 single point (76 atoms, 60 k-points): 37 s on 16 vCPUs (AMD EPYC).", "Together these used 24 vCPU-minutes."]}}